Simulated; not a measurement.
{"property": "hyperfine couplings of a paramagnetic defect, as ESR and ENDOR would see them", "host": "polar orthorhombic HfO₂", "formula": "HfO2", "defect": "La on a site of Hf", "symbol": "La_Hf", "charge": 0, "spin_S": "1/2", "method": "Every coupling is calculated by DFT, and not measured, in the plane-wave PAW program VASP 6.6.1 (a patched build), with the tensors as in Szász, Hornos, Marsman and Gali (Phys. Rev. B 88, 075202). Each is under its method's name: the screened hybrid HSE06; DD-PBE0, an unscreened hybrid with a share of 1/ε∞ = 0.212 of exact exchange (with ε∞ from r²SCAN in our DFT code); the meta-GGA r²SCAN; or the GGA PBEsol. With less exact exchange a trapped carrier tends to spread further. The cell has 144 sites, on r²SCAN's lattice from our DFT code, with the Γ point alone, a cutoff of 400 eV and the PAW files Hf_sv, La_GW and O. The starting structure and the spin came from an earlier search over sites, shapes and spins, in r²SCAN and HSE06 in our DFT code. HSE06 relaxed it at that spin, aiming at forces under 0.05 eV/Å. Each method was then made self-consistent at that one structure and spin, from HSE06's orbitals. The contact term includes VASP's perturbative term for the core's polarisation at O, which VASP finds with a GGA's potential in every method. It leaves out the frozen core's polarisation at Hf and La. No quadrupole coupling is given for La and Hf, as the field gradient there depends too much on the PAW file or on spin–orbit coupling. The calculation is scalar-relativistic, with no spin–orbit coupling, and so has no g shift and no orbital term. It has no vibrations either. Nuclear spins, moments and abundances are from EasySpin's table, after Stone (IAEA INDC(NDS)-0658 and 0650).", "lab_check": "For nuclei other than transition-metal guests' own, the method passed its check against 73 measured couplings of 45 centres: HSE06's median error in a coupling's size was 7%, with 65 within 30%. DD-PBE0's was 7%, r²SCAN's 10% and PBEsol's 19%. HSE06's median error in 16 measured quadrupole couplings' sizes was 8%, and 58 of 71 centres had the point group of their source's model. Signs weren't checked, and many of the measured values were read from abstracts or from others' tables. Another 8 measured centres have no finished calculation.", "known_error": "In tests in HSE06 on a few centres, the largest coupling of the atom with the most spin changed by up to 7% in a cell twice as large (5 centres, in SiC, AlN, Si₃N₄ and HfO₂), by up to 3% with a higher cutoff and finer grids (9 centres), and by under 1% when relaxed further (10). In the first two of those tests, weaker couplings changed by up to 11% and 6%. All of those were at the Γ point. For five more centres in smaller cells of InGaZnO₄, In₂O₃ and ZnO, three of them at a mean-value point, the higher cutoff and finer grids changed none by over 4%. In narrower gaps the spin reaches further, and the errors are larger: for Se⁺ in Si, in PBEsol, 512 sites on a mesh changed the nearest Si's coupling by about 20%, and a weaker one by over a factor of two. Each PAW file was tested on a few small radicals or free ions, against all-electron X2C in PySCF in the same functional, with the coupling's operator by our own code. Each isotope below has VASP's error in a for the worst test with s-like spin, and for the worst with pure p or d spin, whose a comes from polarisation alone, where there was such a test. Those errors are percentages of the all-electron HSE06 value, and a positive one lies on the side away from zero. With p or d spin, much of r²SCAN's and PBEsol's difference from HSE06 in a is this error in the core's treatment, so b and the atoms' spins compare the functionals more fairly. The field gradients weren't tested in that way. Quadrupole couplings of B, Zn, Ga, Ge and In may be somewhat off. Searching 61 defects again, with three times the random moves, found a lower state at 7 of their 183 stable charges (4%).", "definitions": "Couplings are for H = S·A·I, with the state's whole spin S, and include the sign of the isotope's magnetic moment. The isotropic part a is the contact term. The axial part b is half of the dipolar principal value of largest size, so an axial tensor has a + 2b along its axis and a − b across it. At g = 2, 28.0 MHz splits a line by 1 mT. Vzz is the electric field gradient's principal value of largest size, and η is |Vxx − Vyy|/|Vzz|. In the methods other than HSE06, b and Vzz are from the principal values whose axes lie nearest to HSE06's. An atom's spin is the net spin, in electrons, of all the space that is nearer to it than to any other atom, so a vacancy's is shared among its neighbours. The parts by angular momentum are those within its PAW sphere, which misses much of a diffuse orbital and can take in some of a neighbour's. Places are in Å from the defect's middle. They and the axes are in the Cartesian frame of the primitive cell below. A small v is a vacancy.", "notes": ["The search met a lower state, at this charge or another, in which the host had rearranged further or another defect had formed. That state wasn't taken as a start.", "In the search for starts this host's cell held electrons even around isovalent Zr, so a weakly held electron may be partly the host's own."], "structure_in_HSE06": {"in_words": "One La lies on a 7-fold site of Hf, with 8 O at 2.29 to 2.97 Å.", "atoms_as_element_x_y_z_spin": ["La 0.00 0.00 0.00 0.03", "O -1.40 -1.22 1.34 0.00", "O -0.81 2.02 -0.79 0.53", "O 1.97 0.97 -0.84 0.00", "O 0.70 0.92 2.07 0.00", "O -1.58 -1.22 -1.37 0.00", "O 1.26 -1.58 -1.35 0.00", "O 1.37 -1.52 1.31 0.02", "O -1.47 3.93 -1.26 0.39"]}, "spin_on_all_atoms_by_element": {"HSE06": {"Hf": -0.02, "La": 0.03, "O": 0.99}, "DD-PBE0": {"Hf": -0.02, "La": 0.03, "O": 0.99}, "r²SCAN": {"Hf": -0.02, "La": 0.03, "O": 0.99}, "PBEsol": {"Hf": -0.01, "La": 0.04, "O": 0.98}}, "isotopes": {"¹³⁹La": {"I": "7/2", "γ/2π_MHz/T": 6.061, "Q_barn": 0.2, "natural_abundance_percent": 99.91, "tests_on_radicals": {"with pure d spin": "none", "with s-like spin": {"all_electron_a_in_HSE06_MHz": 2920, "VASP's_error_percent": {"HSE06": -8, "r²SCAN": -11, "PBEsol": -17}}, "VASP's_error_in_b_in_HSE06_percent": -2}}, "¹⁷O": {"I": "5/2", "γ/2π_MHz/T": -5.774, "Q_barn": -0.0256, "natural_abundance_percent": 0.038, "tests_on_radicals": {"with s-like spin": {"all_electron_a_in_HSE06_MHz": -275, "VASP's_error_percent": {"HSE06": 3, "r²SCAN": 15, "PBEsol": 6}}, "with pure p spin": {"all_electron_a_in_HSE06_MHz": -58.8, "VASP's_error_percent": {"HSE06": 5, "r²SCAN": 69, "PBEsol": 19}}, "VASP's_error_in_b_in_HSE06_percent": 2}}, "¹⁷⁷Hf": {"I": "7/2", "γ/2π_MHz/T": 1.728, "Q_barn": 3.37, "natural_abundance_percent": 18.6, "tests_on_radicals": {"with pure d spin": "none", "with s-like spin": {"all_electron_a_in_HSE06_MHz": 511, "VASP's_error_percent": {"HSE06": 10, "r²SCAN": 10, "PBEsol": 12}}, "VASP's_error_in_b_in_HSE06_percent": -7}}}, "about_the_shells": "No symmetry was imposed on the runs. The approximate point group has those of the crystal's operations that keep the nearby atoms within 0.07 Å (0.2 Å in a flexible network, if its bonds match), and the main spins and their couplings within 15%, in HSE06 or on a mesh if one was run. Spins and tensors are averaged over it, since the supercell and its k-point often have less symmetry than the defect. Where they split like nuclei by more than that, the group found is too low. A shell is the nuclei of one element that lie about as far from the defect's middle and whose principal values match within about 5% of the largest, by symmetry or by chance. Its values are their mean, and its place, neighbours and axis are those of one of them. Only the defect's own atoms, those with the most spin and the most strongly coupled are given, and none that lies nearly as close to the defect's image in the next cell. The values are for one frozen structure, whose spin can be gathered on fewer atoms than ESR finds. A real centre that hops or tunnels between like distortions shows their average, and one on another of the host's sites may differ.", "approximate_point_group": "C1", "shells": [{"nucleus": "¹³⁹La", "count": 1, "role": "the defect's own", "place_Å": "0.00 0.00 0.00", "from_the_nearest_atom_with_the_most_spin_Å": 2.32, "neighbours": "8 O at 2.29 to 2.97 Å", "spin_on_each_atom": {"HSE06": 0.031, "DD-PBE0": 0.032, "r²SCAN": 0.033, "PBEsol": 0.035}, "spin_in_its_sphere_in_HSE06": {"s": 0.004, "p": 0.02, "d": 0.006, "f": 0.005}, "isotropic_a_MHz": {"HSE06": 120, "DD-PBE0": 116, "r²SCAN": 129, "PBEsol": 73.0}, "axial_b_MHz": {"HSE06": 50.5, "DD-PBE0": 50.9, "r²SCAN": 53.6, "PBEsol": 55.2}, "principal_values_in_HSE06_MHz": [221, 70.3, 69.6], "axis_of_b_in_HSE06": "-0.35 0.85 -0.40"}, {"nucleus": "¹⁷O", "count": 1, "role": "the one with the most spin in HSE06", "place_Å": "-0.81 2.02 -0.79", "neighbours": "1 O at 2.08 Å, 2 Hf at 2.09 to 2.10 Å and 1 La at 2.32 Å", "spin_on_each_atom": {"HSE06": 0.527, "DD-PBE0": 0.518, "r²SCAN": 0.487, "PBEsol": 0.432}, "spin_in_its_sphere_in_HSE06": {"s": 0.011, "p": 0.459}, "isotropic_a_MHz": {"HSE06": -57.9, "DD-PBE0": -53.7, "r²SCAN": -80.4, "PBEsol": -36.1}, "core's_part_of_a_in_HSE06_MHz": 74.7, "axial_b_MHz": {"HSE06": -87.1, "DD-PBE0": -85.7, "r²SCAN": -81.0, "PBEsol": -69.3}, "principal_values_in_HSE06_MHz": [-232, 29.7, 28.7], "axis_of_b_in_HSE06": "-0.21 0.96 -0.18", "quadrupole_coupling_eQVzz/h_MHz": {"HSE06": -9.04, "DD-PBE0": -8.83, "r²SCAN": -8.0, "PBEsol": -6.63}, "η_in_HSE06": 0.4}, {"nucleus": "¹⁷O", "count": 1, "place_Å": "-1.47 3.93 -1.26", "from_the_nearest_atom_with_the_most_spin_Å": 2.08, "neighbours": "1 O at 2.08 Å and 4 Hf at 2.19 to 2.32 Å", "spin_on_each_atom": {"HSE06": 0.393, "DD-PBE0": 0.391, "r²SCAN": 0.372, "PBEsol": 0.345}, "spin_in_its_sphere_in_HSE06": {"s": 0.011, "p": 0.339}, "isotropic_a_MHz": {"HSE06": -70.9, "DD-PBE0": -66.7, "r²SCAN": -83.7, "PBEsol": -46.4}, "core's_part_of_a_in_HSE06_MHz": 55.3, "axial_b_MHz": {"HSE06": -64.7, "DD-PBE0": -64.3, "r²SCAN": -61.3, "PBEsol": -54.9}, "principal_values_in_HSE06_MHz": [-200, -6.37, -5.97], "axis_of_b_in_HSE06": "-0.34 0.93 -0.13", "quadrupole_coupling_eQVzz/h_MHz": {"HSE06": -6.29, "DD-PBE0": -6.24, "r²SCAN": -5.76, "PBEsol": -5.05}, "η_in_HSE06": 0.25}, {"nucleus": "¹⁷⁷Hf", "count": 2, "place_Å": "-2.64 2.60 0.04", "from_the_nearest_atom_with_the_most_spin_Å": 2.1, "neighbours": "7 O at 2.02 to 2.25 Å", "spin_on_each_atom": {"HSE06": -0.012, "DD-PBE0": -0.011, "r²SCAN": -0.01, "PBEsol": -0.007}, "spin_in_its_sphere_in_HSE06": {"s": -0.001, "d": -0.011}, "isotropic_a_MHz": {"HSE06": -24.7, "DD-PBE0": -23.4, "r²SCAN": -20.8, "PBEsol": -16.1}, "axial_b_MHz": {"HSE06": -0.96, "DD-PBE0": -0.93, "r²SCAN": -0.86, "PBEsol": -0.75}, "principal_values_in_HSE06_MHz": [-26.6, -24.5, -23.0], "axis_of_b_in_HSE06": "-0.58 -0.14 0.80"}, {"nucleus": "¹⁷⁷Hf", "count": 1, "place_Å": "-2.91 4.94 -2.57", "from_the_nearest_atom_with_the_most_spin_Å": 4.01, "neighbours": "7 O at 2.03 to 2.27 Å", "spin_on_each_atom": {"HSE06": 0.007, "DD-PBE0": 0.008, "r²SCAN": 0.006, "PBEsol": 0.008}, "spin_in_its_sphere_in_HSE06": {"p": 0.002, "d": 0.003}, "isotropic_a_MHz": {"HSE06": 13.1, "DD-PBE0": 12.8, "r²SCAN": 10.0, "PBEsol": 6.7}, "axial_b_MHz": {"HSE06": 4.97, "DD-PBE0": 5.05, "r²SCAN": 5.01, "PBEsol": 5.18}, "principal_values_in_HSE06_MHz": [23.0, 8.23, 8.02], "axis_of_b_in_HSE06": "0.78 -0.28 0.56"}, {"nucleus": "¹⁷O", "count": 1, "place_Å": "1.37 -1.52 1.31", "from_the_nearest_atom_with_the_most_spin_Å": 4.66, "neighbours": "3 Hf at 2.11 to 2.24 Å and 1 La at 2.43 Å", "spin_on_each_atom": {"HSE06": 0.017, "DD-PBE0": 0.018, "r²SCAN": 0.027, "PBEsol": 0.035}, "spin_in_its_sphere_in_HSE06": {"s": 0.001, "p": 0.015}, "isotropic_a_MHz": {"HSE06": -3.77, "DD-PBE0": -3.62, "r²SCAN": -5.16, "PBEsol": -2.77}, "core's_part_of_a_in_HSE06_MHz": 2.5, "axial_b_MHz": {"HSE06": -2.97, "DD-PBE0": -3.13, "r²SCAN": -4.55, "PBEsol": -5.53}, "principal_values_in_HSE06_MHz": [-9.72, -0.8, -0.79], "axis_of_b_in_HSE06": "-0.58 0.61 -0.54", "quadrupole_coupling_eQVzz/h_MHz": {"HSE06": -1.6, "DD-PBE0": -1.58, "r²SCAN": -1.5, "PBEsol": -1.33}, "η_in_HSE06": 0.87}, {"nucleus": "¹⁷O", "count": 1, "place_Å": "-0.77 6.57 -0.74", "from_the_nearest_atom_with_the_most_spin_Å": 4.55, "neighbours": "3 Hf at 2.04 to 2.14 Å", "spin_on_each_atom": {"HSE06": 0.018, "DD-PBE0": 0.019, "r²SCAN": 0.027, "PBEsol": 0.035}, "spin_in_its_sphere_in_HSE06": {"p": 0.016}, "isotropic_a_MHz": {"HSE06": -2.68, "DD-PBE0": -2.56, "r²SCAN": -4.13, "PBEsol": -1.95}, "core's_part_of_a_in_HSE06_MHz": 2.65, "axial_b_MHz": {"HSE06": -3.25, "DD-PBE0": -3.47, "r²SCAN": -4.6, "PBEsol": -5.66}, "principal_values_in_HSE06_MHz": [-9.19, 0.62, 0.54], "axis_of_b_in_HSE06": "0.41 0.82 0.39", "quadrupole_coupling_eQVzz/h_MHz": {"HSE06": 1.58, "DD-PBE0": 1.52, "r²SCAN": 1.34, "PBEsol": 1.16}, "η_in_HSE06": 0.62}, {"nucleus": "¹⁷⁷Hf", "count": 1, "place_Å": "0.13 4.90 0.00", "from_the_nearest_atom_with_the_most_spin_Å": 3.13, "neighbours": "7 O at 2.04 to 2.25 Å", "spin_on_each_atom": {"HSE06": -0.005, "DD-PBE0": -0.005, "r²SCAN": -0.005, "PBEsol": -0.004}, "spin_in_its_sphere_in_HSE06": {"d": -0.004}, "isotropic_a_MHz": {"HSE06": -6.74, "DD-PBE0": -6.58, "r²SCAN": -7.06, "PBEsol": -6.33}, "axial_b_MHz": {"HSE06": -0.3, "DD-PBE0": -0.29, "r²SCAN": -0.31, "PBEsol": -0.25}, "principal_values_in_HSE06_MHz": [-7.33, -6.52, -6.37], "axis_of_b_in_HSE06": "0.66 0.26 0.70"}], "agreement_between_methods": {"about": "Each is against HSE06. The overlap is 1 − Σ|s − s′|/Σ(|s| + |s′|) over all atoms, and is 1 where their spins are the same. The counts and the mean are over the shells above that have a principal value of 5 MHz or more in HSE06, and the mean is of the changes' sizes, in the principal value whose axis lies nearest to that of HSE06's largest. DD-PBE0 has nearly HSE06's share of exact exchange in this host, so their agreement is little test.", "DD-PBE0": {"overlap_of_the_atoms'_spins": 0.99, "shells_with_the_same_sign_of_a": "8 of 8", "same_strongest_shell": true, "mean_change_in_the_largest_principal_value_percent": 3}, "r²SCAN": {"overlap_of_the_atoms'_spins": 0.94, "shells_with_the_same_sign_of_a": "8 of 8", "same_strongest_shell": true, "mean_change_in_the_largest_principal_value_percent": 17}, "PBEsol": {"overlap_of_the_atoms'_spins": 0.86, "shells_with_the_same_sign_of_a": "8 of 8", "same_strongest_shell": false, "mean_change_in_the_largest_principal_value_percent": 27}}, "host_crystal": {"space_group": "Pca2_1", "primitive_cell_Å": ["0.0000 5.0301 0.0000", "0.0000 0.0000 5.0588", "5.2461 0.0000 0.0000"], "supercell_matrix": [[-2, 1, -1], [1, -2, -1], [-1, -2, 1]], "nearest_image_Å": 12.4}, "run_times": ["a rough start in PBEsol or PBEsol+U, an HSE06 relaxation, and the couplings in HSE06 and then in the three other methods, in VASP (144 atoms): 11,540 s on 16 vCPUs (AMD EPYC)."]}